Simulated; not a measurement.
{"formula": "CsAg5Te3", "space_group": "P4_2/mnm", "property": "point defect", "of": {"defect": "I on Te's site", "site": ["Te", "4f", 0.3998, 0.3998, 0]}, "method": {"name": "r²SCAN+rVV10 supercell at one k-point, searched from several starting structures in PBEsol, corrected for its size, and set against HSE06's band edges", "program": "VASP 6.6.1, with our DFT code for the band edges and the permittivity, and pydefect 0.10.1 for the correction"}, "notes": ["I₂ is taken as no richer than at 1000 K and 1 bar, and all else is at 0 K.", "Only the nearest neighbours are listed, so longer bonds may be left out.", "The remaining notes are on the crystal's structure and ground state.", "The ground state's band edges weren't searched for again with spin–orbit coupling, so its gap with that may be too wide. The ground state's two gaps alone don't show whether spin–orbit coupling has inverted the bands.", "r²SCAN+rVV10 puts Cu's and Ag's filled d levels too high, so such a compound's gap is typically 0.6 to 1.1 eV too narrow, and can close."], "caution": "Some of these results are doubtful; see the notes after them.", "values": {"host_band_gap_eV": 0.52, "stable_charges": [1, 0], "transition_levels": [{"charges": "+1/0", "above_valence_band_eV": 0.51, "below_conduction_band_eV": 0.01, "kind": "shallow donor"}], "formation_energy_with_fermi_level_at_valence_band_top_eV": {"+1": 0.49, "0": 1.01}, "formation_energy_with_fermi_level_in_mid_gap_eV": 0.76, "growth_for_these_energies": {"favours_the_defect": "most", "chemical_potentials_from_elements_at_0_K_eV": {"I": -1.19, "Te": -0.24}, "in_equilibrium_with": ["elemental Ag", "solid Ag₂Te from the Materials Project", "solid CsI from the Materials Project"]}}, "structure": {"cell": {"a": 14.619, "c": 4.547}, "sites": [["Cs", "4f", 0.1114, 0.1114, 0], ["Ag", "4g", 0.1802, 0.8198, 0], ["Ag", "8i", 0.0143, 0.3977, 0], ["Ag", "8i", 0.211, 0.415, 0], ["Te", "4f", 0.3998, 0.3998, 0], ["Te", "8i", 0.1765, 0.6146, 0]], "relaxed_in": "r²SCAN+rVV10", "starting_structure": "a measured one from the Crystallography Open Database"}, "ground_state": {"method": "r²SCAN+rVV10", "program": "our DFT code", "energy_above_hull_meV_per_atom": 0, "magnetic_order": "none"}, "notes_on_the_results": {"notes": ["Charges from +1 to −1 were calculated, in a supercell of 108 atoms whose images lie 13.6 Å apart. There, at one mean-value k-point, away from Γ, VASP relaxed nine defect structures with PBEsol, and then, with r²SCAN+rVV10, the best at each charge that the defect held. A relaxation stops, often at its first step in the second functional, once it is predicted to gain under 4 meV more in the first or 8 meV in the second, and that gain is counted. One that runs out of steps may have up to 50 meV left. The size correction (after Kumagai and Oba) uses a static permittivity taken as 15.7 to 19.2 by axis. In our DFT code's perturbation theory with r²SCAN a polar vibration is too near zero in frequency to fix the permittivity, and that vibration is taken as real and very soft. That functional gives this crystal a direct gap of only 0.20 eV, so the permittivity is a rough one, from a coarse k-mesh that avoids the points of high symmetry. Of two sites it is on the one that is lowest at a charge of +1, by 0.32 eV in PBEsol. Its other charges were started only there, and on another site its levels may differ.", "Aligned by the mean electrostatic potential, HSE06's valence-band top lies 0.28 eV below r²SCAN+rVV10's, and its conduction-band bottom 0.10 eV above r²SCAN+rVV10's, whose gap is 0.15 eV with the supercell's settings. These values leave out spin–orbit coupling, which narrows the ground state's gap by 0.09 eV. Unless it is said below, a deep level stays put while those edges move, so its depth changes by that edge's shift.", "The level (+1/0) is shallow: no deeper state of its electron was found by a search that began in PBEsol, and a hydrogen-like model with a calculated band mass of 0.24 free-electron masses binds it by roughly 0.011 eV.", "At a charge of +1, it has 4 Ag at 2.90 to 3.23 Å and 4 Cs at 3.95 Å, where Te had 4 Ag at 2.77 to 2.81 Å and 4 Cs at 3.84 Å.", "At a charge of −1 the extra electrons spread widely from each of the search's usual starting structures that settled in PBEsol, whose conduction band lies too low. So three distorted starting structures were relaxed again at a k-point where that band lies 0.33 eV higher. None gave a settled structure with those electrons localised in the gap. A DX centre isn't ruled out."], "on_the_method": {"known_error": "Twenty donors' levels were 0.15 eV from measured ones on average, but the seven deeper than 0.1 eV were 0.4 off and the worst 1.4; formation energies were 0.5 eV off for Schottky and Frenkel pairs, nearly all in halides, and a like calculation of neutral oxygen vacancies was 0.8 eV off."}}, "run_times": {"this_property": ["Our DFT code, r²SCAN single point (36 atoms, 12 k-points): 41 s on 4 vCPUs (AMD EPYC).", "Our DFT code, r²SCAN single point (36 atoms, 40 k-points): 25 s on 16 vCPUs (AMD EPYC).", "Our DFT code, r²SCAN single point with band energies, 2 runs (36 atoms, 32 k-points): 27 s (bands at 3 k-points) and 40 s (bands at 33 k-points) on 16 vCPUs.", "Our DFT code, HSE06 single point, 2 runs (36 atoms, 6 k-points): 3.0 to 3.5 min each on 32 vCPUs (Intel Xeon).", "Our DFT code, HSE06 single point with band energies (36 atoms, 6 k-points, bands at 3 k-points): 6.0 min on 32 vCPUs (Intel Xeon).", "Our DFT code, r²SCAN single point with band energies (36 atoms, 20 k-points, bands at 4 k-points): 49 s on 16 vCPUs (Intel Xeon).", "Our DFT code, r²SCAN DFPT permittivity and Born charges with their ground state (36 atoms, 12 k-points): 21 min on 16 vCPUs (AMD EPYC).", "Our DFT code, r²SCAN DFPT Γ-point phonons with their ground state (36 atoms, 12 k-points): 8.6 h on 16 vCPUs (Intel Xeon).", "pydefect, finite-size charge corrections, 8 runs: 2 to 3 s each on 4 vCPUs (AMD EPYC), summing to 18 s.", "Its runs, timed or not, include those on the perfect crystal, and any on an element, but not those behind its hull of competing phases."]}}